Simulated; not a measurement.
{"formula": "SnVSbO6", "space_group": "P-31c", "property": "altermagnetism and spin splitting", "method": {"name": "r²SCAN+U (U = 1 eV on V)", "program": "dft", "known_error": "Its classing of a given order agreed with a second analysis for all 137 antiferromagnets in our tests, so it is as sure as the calculated order and structure."}, "notes": ["These values belong to the calculated collinear order, which may well not be the real one, and another order would have others.", "The values leave out spin–orbit coupling.", "The remaining notes are on the crystal's structure and ground state.", "In our tests on oxides, the gap in r²SCAN with a U missed measured ones by 0.5 eV on average, and was about as often too wide as too narrow.", "r²SCAN+U can choose the wrong magnetic order, or give one to a crystal that really has none."], "caution": "The crystal's structure or ground state is in some doubt; see the notes after the results.", "structure": {"cell": {"a": 5.124, "c": 8.873}, "sites": [["Sn", "2b", 0, 0, 0], ["V", "2c", "1/3", "2/3", 0.25], ["Sb", "2d", "2/3", "1/3", 0.25], ["O", "12i", 0.0036, 0.3424, 0.6301]], "relaxed_in": "r²SCAN+U (U = 1 eV on V)", "starting_structure": "a calculated one from the Alexandria database"}, "values": {"is_altermagnet": false, "largest_spin_moment_within_a_sphere_μB": 1.53}, "ground_state": {"method": "r²SCAN+U", "program": "dft", "energy_above_hull_meV_per_atom": 81, "magnetic_order": "antiferromagnetic"}, "notes_on_the_results": {"notes": ["In the calculated order, spins are opposed in 2/3 of the V–V pairs at 5.12 Å and in 2/3 at 5.33 Å. The real crystal's pattern can be another.", "It isn't an altermagnet, since a translation takes one spin's atoms to the other's, which makes the two spins' bands the same at every k-point. None of the orders that were searched is one.", "The remaining notes are on the crystal's structure and ground state.", "Another structure of this formula, one built by analogy with a form of CrSnSbO₆, in space group P4_2nm, lies 81 meV per atom below the crystal."]}}